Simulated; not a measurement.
{"formula": "Tl2HgCdF6", "space_group": "C2/m", "property": "orbital make-up of the electronic states", "method": {"name": "r²SCAN, with Löwdin's projections of the states", "program": "our DFT code", "known_error": "In our tests on 61 crystals, our DFT code and VASP agreed within 0.05 eV on a centre and 1 point on a share nine times in ten, but another choice of orbitals often changes a share by 10 to 60% of itself, and typically moves a centre by 0.1 eV, or by 0.3 for an early metal's d and 0.7 for a metal's p."}, "notes": ["Our DFT code projects the states on free atoms' orbitals, made orthogonal by Löwdin's method, and our own script averages over energy, so counts and shares are approximate.", "A shell's centre is the mean energy of the middle 80% of its filled states, over all its element's atoms, and its marks are the means around their 10% and 90% points. Its count includes its share of the bonds, so a formally empty shell has one too.", "What a shell has below the lowest energy that is counted, as in the 2s bands of N, O and F, is left out, so its count can be short.", "In our tests against measurement (in arXiv:1505.05245 and arXiv:2007.11150), r²SCAN put the d states of Zn and Cd 1.6 to 3.2 eV too high.", "The shares of the highest filled and the lowest empty state are means over any states that are degenerate with them. Those within 0.3 eV can differ, since a flatter band nearby can outweigh that state.", "These states are calculated without spin–orbit coupling, which would split Hg 5d and Tl 6p.", "The remaining notes are on the crystal's structure and ground state.", "Without spin–orbit coupling, the gap in r²SCAN of a halide of Tl or Pb is typically about 10% too narrow.", "With spin–orbit coupling a gap in r²SCAN is usually too narrow, so it needn't be nearer the real one than the gap without."], "caution": "Some of these results are doubtful; see the notes after them.", "structure": {"cell": {"a": 10.792, "b": 6.196, "c": 6.406, "beta": 125.6}, "sites": [["Tl", "4i", 0.2484, 0, 0.7361], ["Hg", "2a", 0, 0, 0], ["Cd", "2d", 0, 0.5, 0.5], ["F", "4i", 0.2539, 0, 0.1786], ["F", "8j", 0.05, 0.2507, 0.3087]], "relaxed_in": "r²SCAN", "starting_structure": "a calculated one from the Alexandria database"}, "values": {"filled_shells": {"Tl 6s": {"electrons_per_atom": 1.9, "centre_eV": -1.94, "lower_mark_eV": -4.3, "upper_mark_eV": -0.2}, "Tl 6p": {"electrons_per_atom": 0.4, "centre_eV": -2.71, "lower_mark_eV": -4.7, "upper_mark_eV": -1.5}, "Hg 5d": {"electrons_per_atom": 9.9, "centre_eV": -4.03, "lower_mark_eV": -5.3, "upper_mark_eV": -1.3}, "Cd 4d": {"electrons_per_atom": 9.9, "centre_eV": -5.61, "lower_mark_eV": -6.3, "upper_mark_eV": -3.0}, "F 2p": {"electrons_per_atom": 5.7, "centre_eV": -2.5, "lower_mark_eV": -4.9, "upper_mark_eV": -0.9}}, "shares_within_0.3_eV_of_the_valence_band_top_percent": {"F 2p": 53, "Tl 6s": 36, "Hg 5d": 8, "Cd 4d": 3, "Tl 6p": 1, "the rest": 1}, "shares_within_0.3_eV_of_the_conduction_band_bottom_percent": {"Tl 6p": 22, "F 2p": 20, "Tl 6s": 4, "the rest": 53}, "shares_of_the_highest_filled_state_percent": {"Tl 6s": 51, "F 2p": 47, "Hg 5d": 1, "Cd 4d": 1}, "shares_of_the_lowest_empty_state_percent": {"Tl 6p": 44, "F 2p": 22, "Cd 4d": 1, "Hg 5d": 1, "the rest": 32}}, "ground_state": {"method": "r²SCAN", "program": "our DFT code", "energy_above_hull_meV_per_atom": 20, "magnetic_order": "none"}, "notes_on_the_results": {"notes": ["Energies are from the valence-band top, and states are counted down to −12 eV, or −17 for Tl 6s, Hg 5d and Cd 4d. A shell may have gaps between its marks, so its centre is a mean and needn't be a level. Weight in a distant band can pull a mark far out, and the centre too.", "The rest of the states lies in shells that aren't named, such as most elements' outer s, or in no orbital, as between the atoms. At the conduction-band bottom it is so large that the named shells are a poor description. Most metals' empty p shells aren't projected on, so their neighbours' counts and shares take in part of that weight.", "The remaining notes are on the crystal's structure and ground state.", "The crystal's relaxation began in space group P2_1/c with 20 atoms in the primitive cell, and ended within 0.03 Å of the higher symmetry of space group C2/m."]}, "run_times": {"this_property": ["Our DFT code, r²SCAN single point with density of states (10 atoms, 5×5×5 k-mesh, 11×11×11 k-mesh for the density of states): 9 s on 16 vCPUs (AMD EPYC)."]}}